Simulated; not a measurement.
{"formula": "SrGe2F11", "space_group": "Ima2", "property": "lattice thermal conductivity", "of": {"temperature_K": 300}, "method": {"name": "harmonic phonons by finite displacements in r²SCAN", "program": "Our DFT code for the forces and phonopy 4.13 for the interpolation, with our own scripts for the force constants and sums", "known_error": "In our tests of r²SCAN, 11 of 136 crystals with a measured structure had an imaginary mode, and in 7 crystals whose lowest mode was at 20i to 73i cm⁻¹, VASP's lay within 9 cm⁻¹ of it."}, "notes": ["The remaining notes are on the crystal's structure and ground state.", "Where the moments lie on non-metals, the gap in r²SCAN can be far narrower than a hybrid functional's.", "r²SCAN can choose the wrong magnetic order, or give one to a crystal that really has none."], "caution": "Some of these results are doubtful; see the notes after them.", "structure": {"cell": {"a": 10.688, "b": 9.776, "c": 8.714}, "sites": [["Sr", "4a", 0, 0, 0], ["Ge", "4b", 0.25, 0.2533, 0.2462], ["Ge", "4b", 0.25, 0.7654, 0.2873], ["F", "4b", 0.25, 0.1078, 0.3843], ["F", "4b", 0.25, 0.1014, 0.6071], ["F", "4b", 0.25, 0.6617, 0.9667], ["F", "8c", 0.1325, 0.1561, 0.8459], ["F", "8c", 0.1328, 0.1617, 0.1462], ["F", "8c", 0.1355, 0.6372, 0.3165], ["F", "8c", 0.1362, 0.6408, 0.6836]], "relaxed_in": "r²SCAN", "starting_structure": "a calculated one from the Alexandria database"}, "values": {"conductivity_W_per_m_K": null}, "ground_state": {"method": "r²SCAN", "program": "our DFT code", "energy_above_hull_meV_per_atom": 67, "magnetic_order": "antiferromagnetic"}, "notes_on_the_results": {"notes": ["No conductivity was calculated, since the Boltzmann equation needs every phonon to be real.", "There are imaginary modes at 5 of the 5 wavevectors that were calculated. The lowest calculated mode is 99i cm⁻¹ at Γ. It has 100% of its kinetic energy on F. F moves furthest. So the crystal would distort at 0 K, unless zero-point motion prevents it. Heat can make such a structure stable, which harmonic phonons can't show.", "The remaining notes are on the crystal's structure and ground state.", "The crystal's relaxation moved far from the starting structure."]}, "run_times": {"this_property": ["Our DFT code, r²SCAN single point, 204 runs (spin-polarised): from 44 s (28 atoms, 4×4×4 k-mesh) to 4.5 min (56 atoms, 32 k-points) on 16 vCPUs (Intel Xeon), summing to 6.5 h.", "Our DFT code, PBEsol single point (28 atoms, 3×3×3 k-mesh, spin-polarised): 68 s on 4 vCPUs (Intel Xeon).", "Our DFT code, PBEsol single point (28 atoms, 96 k-points, spin-polarised): 50 s on 16 vCPUs (Intel Xeon).", "Our DFT code, PBEsol relaxation (28 atoms, 45 k-points, spin-polarised, 7 steps): 54 s on 16 vCPUs (Intel Xeon).", "Our DFT code, PBEsol single point with band energies, 2 runs (28 atoms, 96 k-points, spin-polarised): 75 s (bands at 35 k-points) and 1.8 min (bands at 80 k-points) on 16 vCPUs (Intel Xeon).", "Our DFT code, PBEsol DFPT permittivity and Born charges with their ground state (28 atoms, 96 k-points, further k-points of its own for the field's response, spin-polarised): 6.1 min on 16 vCPUs (Intel Xeon).", "phonopy, phonon spectrum and thermal properties from given force constants (28 atoms): 7 s on 4 vCPUs (AMD EPYC).", "phonopy, phonon density of states from given force constants (28 atoms): 4 s on 4 vCPUs (AMD EPYC).", "Together these used 107 vCPU-hours."]}}